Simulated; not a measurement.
{"formula": "Zn4O(AsO4)2", "space_group": "P2_1/c", "property": "point defect", "of": {"defect": "N on O's site", "site": ["O", "4e", 0.278, 0.1799, 0.1547]}, "method": {"name": "r²SCAN supercell at one k-point, searched from several starting structures in PBEsol, corrected for its size, and set against HSE06's band edges", "program": "VASP 6.6.1, with our DFT code for the band edges and the permittivity, and pydefect 0.10.1 for the correction", "known_error": "Twenty-four acceptors' levels were 0.26 eV from measured ones on average, and mostly too deep; formation energies were 0.5 eV off for Schottky and Frenkel pairs, nearly all in halides, and a like calculation of neutral oxygen vacancies was 0.8 eV off."}, "notes": ["N₂ and O₂ are taken as no richer than at 1000 K and 1 bar, and all else is at 0 K.", "The remaining notes are on the crystal's structure and ground state.", "The gap of an oxide of Zn, Cd, In or tetravalent Sn in r²SCAN is often half the real one."], "caution": "Some of these results are doubtful; see the notes after them.", "structure": {"cell": {"a": 9.798, "b": 8.184, "c": 10.41, "beta": 120.9}, "sites": [["Zn", "4e", 0.0162, 0.1927, 0.0059], ["Zn", "4e", 0.295, 0.7428, 0.9578], ["Zn", "4e", 0.3457, 0.1816, 0.5226], ["Zn", "4e", 0.3986, 0.0207, 0.8453], ["As", "4e", 0.0013, 0.5166, 0.2146], ["As", "4e", 0.3431, 0.5048, 0.7348], ["O", "4e", 0.022, 0.0001, 0.1363], ["O", "4e", 0.055, 0.6572, 0.8867], ["O", "4e", 0.1053, 0.1709, 0.4043], ["O", "4e", 0.1931, 0.5725, 0.2838], ["O", "4e", 0.2604, 0.6631, 0.6154], ["O", "4e", 0.278, 0.1799, 0.1547], ["O", "4e", 0.3246, 0.5244, 0.8869], ["O", "4e", 0.4545, 0.0147, 0.6927], ["O", "4e", 0.4947, 0.1742, 0.0087]], "relaxed_in": "r²SCAN", "starting_structure": "a measured one from the Crystallography Open Database"}, "values": {"host_band_gap_eV": 3.8, "stable_charges": [1, 0, -1], "transition_levels": [{"charges": "+1/0", "above_valence_band_eV": 0.99, "below_conduction_band_eV": 2.81}, {"charges": "0/-1", "above_valence_band_eV": 1.47, "below_conduction_band_eV": 2.33}], "formation_energy_with_fermi_level_at_valence_band_top_eV": {"+1": 3.01, "0": 4.01, "-1": 5.48}, "formation_energy_with_fermi_level_in_mid_gap_eV": 3.58, "growth_for_these_energies": {"favours_the_defect": "most", "chemical_potentials_from_elements_at_0_K_eV": {"N": -1.03, "O": -1.6}, "in_equilibrium_with": ["N₂ gas at 1000 K and 1 bar", "solid Zn₃(AsO₄)₂ from the Materials Project", "solid Zn₃As₂O₆ from the Materials Project"]}, "unpaired_electrons": {"+1": 2, "0": 1, "-1": 0}, "capture_of_a_carrier": {"charge_before": 0, "captures": "electron", "zero_phonon_line_eV": 2.33, "relaxation_energy_eV": 1.08, "mean_phonon_energy_meV": 56, "huang_rhys_factor": 19.2, "classical_barrier_to_nonradiative_capture_eV": 0.36, "emission_peak_if_radiative_eV": 1.25, "emission_width_at_300_K_eV": 0.65}}, "ground_state": {"method": "r²SCAN", "program": "our DFT code", "energy_above_hull_meV_per_atom": 0, "magnetic_order": "none"}, "notes_on_the_results": {"notes": ["Charges from +1 to −1 were calculated, in a supercell of 120 atoms whose images lie 10.4 Å apart. There, at one mean-value k-point, away from Γ, VASP relaxed 13 defect structures with PBEsol, and then, with r²SCAN, the best at each charge that the defect held. A relaxation stops, often at its first step in the second functional, once it is predicted to gain under 4 meV more in the first or 8 meV in the second, and that gain is counted. One that runs out of steps may have up to 50 meV left. The size correction (after Kumagai and Oba) uses a static permittivity of 8.8 to 14.5 by axis. Of three sites it is on the one that is lowest at a charge of −1, by 0.19 and 0.75 eV in PBEsol. Its other charges were started only there, and on another site its levels may differ. Of the nine sites that O has, only three were calculated.", "Aligned by the mean electrostatic potential, HSE06's valence-band top lies 0.90 eV below r²SCAN's, and its conduction-band bottom 0.44 eV above r²SCAN's, whose gap is 2.46 eV with the supercell's settings. Unless it is said below, a deep level stays put while those edges move, so its depth changes by that edge's shift.", "At a charge of −1, it has 1 As at 1.74 Å and 3 Zn at 2.02 to 2.07 Å, where O had 1 As at 1.68 Å and 2 Zn at 2.13 to 2.22 Å, and one Zn atom has moved 0.8 Å towards the defect's site. At a charge of 0, with one unpaired electron and 65% of the atoms' spin on one N, it has 1 As at 1.80 Å and 2 Zn at 2.07 to 2.22 Å, where O had 1 As at 1.68 Å and 1 Zn at 2.13 Å, and one Zn atom has moved 0.8 Å towards the defect's site. At a charge of +1, with two unpaired electrons and 63% of the atoms' spin on one N, it has 1 As at 1.84 Å and 1 Zn at 2.14 Å, where O had 1 As at 1.68 Å and 1 Zn at 2.13 Å.", "At a charge of 0 the defect can capture an electron from the conduction-band bottom, which frees 2.33 eV. The atoms then move, by 3.5 amu^½ Å in mass-weighted distance, and give 1.08 eV to phonons, so the emission peaks at 1.25 eV. Of that relaxation, 0.33 eV is the correction for the cell's size, mostly for the ions' polarisation beyond it. The motion and its forces are only those within the cell. By the forces that set off that motion, the phonons' mean energy is 56 meV, and so the Huang–Rhys factor is 19. That makes the band 0.58 eV wide at half its height in the cold, and 0.65 eV at 300 K. The two states' parabolas cross 0.36 eV up, which is the classical barrier to capture without light. Any error in HSE06's gap passes into these energies. Stiff modes rule the phonons' mean energy, so the Huang–Rhys factor is a lower bound. In our tests in GaN, this method's emission peaks were 0.15 to 0.9 eV too low.", "By this method, the last hole at a charge of +1 is bound hardly more deeply, if at all, than one that traps itself in the perfect crystal, which gains 0.85 eV with its self-interaction avoided. So it may belong or pass to the host, and that charge may not be stable. Each charge's spin was chosen at a k-point that splits degenerate levels, and in PBEsol unless another came close there, so a higher one may be the true one. Only the nearest neighbours are listed, so longer bonds may be left out. HSE06 often makes so wide a gap too narrow, by a few tenths of an eV or, in the widest, by over 2 eV, so levels may lie further from one edge or both than is given, and one just inside the true gap may be missed. The edges' error also passes into the formation energies of charged states, and of those with a shallow or localised carrier.", "Another form of this crystal is 1 meV per atom lower, so this one may be unstable to a distortion that this supercell can't hold."]}, "run_times": {"this_property": ["Our DFT code, r²SCAN single point (60 atoms, 16 k-points): 12 s on 16 vCPUs (AMD EPYC).", "Our DFT code, HSE06 single point with band energies (60 atoms, 20 k-points, bands at 1 k-point): 49 min on 32 vCPUs (AMD EPYC).", "Our DFT code, r²SCAN single point with band energies (60 atoms, 36 k-points, bands at 4 k-points): 19 s on 16 vCPUs (AMD EPYC).", "Our DFT code, r²SCAN DFPT Γ-point phonons, permittivity and Born charges with their ground state (60 atoms, 24 k-points, further k-points of its own for the field's response): 12 min on 16 vCPUs (AMD EPYC).", "pydefect, finite-size charge corrections, 14 runs: 2 to 4 s each on 4 vCPUs (AMD EPYC), summing to 36 s.", "Its runs, timed or not, include those on the perfect crystal, and any on an element, but not those behind its hull of competing phases."]}}